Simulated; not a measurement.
{"formula": "PbCdOCl2", "space_group": "P2_1/c", "property": "refractive index and optical absorption", "method": {"name": "r²SCAN by independent particles, moved to HSE06's gap, without excitons, local fields, phonons or spin–orbit coupling", "program": "dft", "known_error": "In our tests on 54 crystals with direct gaps over 1.2 eV, it missed the refractive index measured below the gap by 3% on average, while Abbe numbers were about a quarter too high, and absorption near the edge was often only half the measured."}, "notes": ["If p, d or f levels of Pb form a band edge, spin–orbit coupling mixes them, which can brighten a weak or forbidden transition, though not one that parity forbids.", "The onsets share the error of HSE06's gap. In our tests on ten halides of Tl or Pb, HSE06 without spin–orbit coupling missed the measured gap by 0.3 eV on average, either way.", "In our tests on five halides of Tl or Pb, HSE06's gap with the coupling was 0.4 to 1.0 eV narrower than the measured one.", "Coordinates of k are in the reciprocal axes of the conventional cell.", "The remaining notes are on the crystal's structure and ground state.", "The gap in r²SCAN is typically 20 to 30% too narrow, by our tests.", "With spin–orbit coupling a gap in r²SCAN is usually too narrow, so it needn't be nearer the real one than the gap without."], "caution": "Some of these results are doubtful; see the notes after them.", "structure": {"cell": {"a": 6.37, "b": 12.135, "c": 5.972, "beta": 95.63}, "sites": [["Pb", "4e", 0.1719, 0.1444, 0.3228], ["Cd", "4e", 0.4676, 0.6514, 0.6263], ["O", "4e", 0.3518, 0.2456, 0.5933], ["Cl", "4e", 0.0892, 0.6565, 0.7091], ["Cl", "4e", 0.3792, 0.5389, 0.2353]], "relaxed_in": "r²SCAN", "starting_structure": "a calculated one from the Open Quantum Materials Database"}, "values": {"refractive_index_at_long_wavelengths": 2.02, "electronic_permittivity": 4.07, "refractive_index_at_589_nm": 2.08, "refractive_index_at_589_nm_by_polarisation": {"nearly perpendicular to the ab plane": 2.06, "along b": 2.08, "at 7° from a": 2.09}, "birefringence_at_long_wavelengths": 0.022, "birefringence_at_589_nm": 0.023, "abbe_number": 24, "onset_of_direct_absorption_at_1_per_μm_eV": 4.62, "onset_above_band_gap_eV": 0.26, "onset_of_direct_absorption_at_10_per_μm_eV": 4.78, "direct_absorption_at_589_nm_per_μm": 0, "efficiency_of_an_ideal_solar_cell_0.5_μm_thick_by_direct_absorption_percent": 0.0}, "ground_state": {"method": "r²SCAN", "program": "dft", "energy_above_hull_meV_per_atom": 1, "magnetic_order": "none"}, "notes_on_the_results": {"notes": ["Every transition is moved up by 0.59 eV, which makes the least direct gap 4.37 eV, as in HSE06. That is also its band gap.", "The transition across r²SCAN's least direct gap, at the zone-boundary point k = (0.5, 0, 0), is weak: its Kane energy 2|p|²/m is 0.01 eV, as a mean over polarisations. The first transition at that point whose mean Kane energy is 1 eV or more lies 0.42 eV higher.", "The polarisations' onsets lie close together: their spread, from where one reaches 1 per μm to where all do, is 0.03 eV.", "Up to 11 eV, the mean ε₂, smoothed by 0.1 eV, has peaks of 5.5 at 5.9 eV and 5.6 at 6.9 eV.", "Spin–orbit coupling, which is left out, narrows the least direct gap by 0.17 eV, and may move the onsets by as much."]}, "run_times": {"this_property": ["HSE06 single point with band energies (20 atoms, 12 k-points, bands at 6 k-points): 30 s on 16 vCPUs (AMD EPYC).", "r²SCAN single point with independent-particle optics, 2 runs (20 atoms, 48 k-points): 43 s (1 k-point for the optics, 44 empty bands) and 15 min (86 empty bands, k·p interpolation between the k-points) on 4 vCPUs (AMD EPYC).", "Together these used 72 vCPU-minutes."]}}